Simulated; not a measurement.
{"formula": "MgSe", "space_group": "P6_3mc", "property": "core-level shift in X-ray photoemission", "of": {"line": "Se 3d", "reference": "2H-NbSe₂, in space group 194"}, "method": {"name": "r²SCAN without spin–orbit coupling, with a core electron taken out of one atom in a supercell of 72 atoms, and the valence electrons relaxed (ΔSCF). Our own script subtracts the reference crystal's result", "program": "VASP 6.6.1, with our DFT code and pydefect 0.10.1 for a charged supercell's images", "known_error": "In our tests on 31 lines of mostly covalent crystals with a gap and no oxygen or halogen, it missed the measured shifts by 0.3 eV on average, usually too high, and by about 0.9 in diamond, AlN and ZnS, while in ionic oxides most shifts were about 1 eV too high."}, "notes": ["The hole leaves the supercell charged. The screening part includes a correction of +0.39 eV for its periodic images, with the electrons' permittivity of 4.2 to 4.3 that our DFT code gives in r²SCAN.", "Counted from the valence band's top, as the known error's measurements of such crystals are too, a shift tells as much of that top as of the atom's charge. Counted from the Fermi level, as most spectra are, the line would lie higher by up to that top's real distance from the conduction band. The top is r²SCAN's, whose error differs between kinds of state, so a small shift between two crystals with unlike tops may be the functional's.", "A positive shift is a higher binding energy than the reference's. The initial-state part is from the level's depth in the ground state, and the screening part is positive where the hole is screened less well than in the reference. Satellites, vibrations and surfaces are left out.", "The level's depth is from the crystal's own cell, and the screening part from two runs of the supercell with the same settings, with the hole and without. There the hole's atom is a species of its own, and the others may have softer PAW files.", "The reference was calculated at its measured structure.", "The remaining notes are on the crystal's structure and ground state.", "A real form can lie above another if it is made at high pressure or temperature. DFT can also misrank two forms, as r²SCAN puts rutile above anatase, and hcp Co above bcc.", "The gap in r²SCAN+rVV10 is typically 20 to 30% too narrow, by our tests."], "structure": {"cell": {"a": 4.21, "c": 6.789}, "sites": [["Mg", "2b", "1/3", "2/3", 0], ["Se", "2b", "1/3", "2/3", 0.3789]], "relaxed_in": "r²SCAN+rVV10", "starting_structure": "a calculated one from the Materials Project"}, "values": {"binding_energy_from_the_valence_band_top_eV": 52.64, "binding_energy_shift_eV": -0.46, "initial_state_part_eV": -1.8, "screening_part_eV": 1.34, "counted_from": "the valence band's top", "reference_counted_from": "the Fermi level"}, "ground_state": {"method": "r²SCAN+rVV10", "program": "our DFT code", "energy_above_hull_meV_per_atom": 19, "magnetic_order": "none"}, "notes_on_the_results": {"notes": ["The remaining notes are on the crystal's structure and ground state.", "The crystal lies 19 meV per atom above another structure of this formula, a measured one (COD 9008673) in space group Fm-3m."]}, "run_times": {"this_property": ["Our DFT code, r²SCAN DFPT permittivity and Born charges with their ground state (4 atoms, 144 k-points, 144-point k-mesh for the density and further k-points of its own for the field's response): 18 s on 4 vCPUs (AMD EPYC).", "pydefect, image-charge correction: 3 s on 4 vCPUs (Intel Xeon).", "Its runs, timed or not, include those on its reference."]}}